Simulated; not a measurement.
{"formula": "CrPd6Sb", "space_group": "P4/mmm", "property": "plasma frequency and Fermi velocity", "method": {"name": "r²SCAN", "program": "The DFT code and BoltzTraP2 26.3.1", "known_error": "In our tests on 28 metals, its plasma frequencies missed the measured ones by 13% in the median and were mostly too high, most of all in the magnets Fe and FeSn, at 1.7 and 2.6 times the measured."}, "notes": ["BoltzTraP2 interpolated the bands from 1326 irreducible k-points. The sums over the Fermi surface are at 300 K, without spin–orbit coupling. The plasma frequency is Drude's, unscreened. All electrons are taken to have one mean free path λ, which isn't calculated. Correlations that make electrons heavier are left out.", "These are the figures of the magnetic order that is given, and can change much with that order.", "The remaining notes are on the crystal's structure and ground state.", "r²SCAN puts the magnetic metals Cr, Fe and Co too low in energy beside many of their compounds, so one that has been made can seem unstable, most of all where that element is among its competing phases.", "r²SCAN can give a metal moments that are too large, or that the real one lacks, and can choose the wrong order."], "values": {"plasma_frequency_eV": 3.21, "rms_fermi_velocity_1e5_m_per_s": 2.96, "resistivity_times_mean_free_path_1e-16_ohm_m2": 16.2, "lowest_plasma_frequency_eV": 2.98, "highest_plasma_frequency_eV": 3.63, "resistivity_times_mean_free_path_along_best_axis_1e-16_ohm_m2": 12.6, "resistivity_times_mean_free_path_along_worst_axis_1e-16_ohm_m2": 18.9}, "structure": {"cell": {"a": 3.981, "c": 7.816}, "sites": [["Cr", "1a", 0, 0, 0], ["Pd", "1c", 0.5, 0.5, 0], ["Pd", "1d", 0.5, 0.5, 0.5], ["Pd", "4i", 0, 0.5, 0.2458], ["Sb", "1b", 0, 0, 0.5]], "relaxed_in": "r²SCAN", "starting_structure": "a calculated one from the Alexandria database"}, "ground_state": {"method": "r²SCAN", "program": "dft", "energy_above_hull_meV_per_atom": 27, "magnetic_order": "antiferromagnetic"}, "notes_on_the_results": {"notes": ["The plasma frequency is 2.98 eV in the ab plane and 3.63 along c, with a root mean square of 3.21. On their own k-mesh, these sums have 0.70 states per eV and atom at the Fermi level.", "The resistivity times λ is 18.9 × 10⁻¹⁶ Ω m² in the ab plane and 12.6 along c, with a harmonic mean of 16.2."]}, "run_times": {"this_property": ["r²SCAN single point with band energies, 18 runs (16 atoms, 392 k-points, spin-polarised): from 29 s (bands at 40 k-points) to 1.7 min (bands at 265 k-points) on 16 vCPUs, summing to 17 min.", "BoltzTraP2, band interpolation and Boltzmann transport, 5 runs (16 atoms): from 5 s (26 bands, 40 irreducible k-points) to 20 s (28 bands, 1,326 irreducible k-points) on 4 vCPUs (Intel Xeon), summing to 45 s.", "Together these used 4.7 vCPU-hours."]}}